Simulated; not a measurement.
{"formula": "Cu2SiO3", "space_group": "Cmc2_1", "property": "effective masses", "method": {"name": "r²SCAN without spin–orbit coupling or phonons, as the bare bands' conductivity masses, averaged over each edge's carriers at 300 K", "program": "The DFT code and BoltzTraP2 26.3.1"}, "notes": ["A carrier's mass is the harmonic mean over directions.", "The distance to the next band is the least at one k-point, among the states within 0.1 eV of the edge.", "Coordinates of k are in the reciprocal axes of the conventional cell.", "The remaining notes are on the crystal's structure and ground state.", "r²SCAN binds monovalent Cu in oxides too weakly against divalent Cu and the metal, by about 0.1 eV for each Cu atom in our test against measurement. So it makes Cu₂O unstable against CuO and Cu, though the real one is stable.", "r²SCAN puts Cu's and Ag's filled d levels too high, so such a compound's gap is typically 0.8 to 1.5 eV too narrow, and can close."], "caution": "Some of these results are doubtful; see the notes after them.", "structure": {"cell": {"a": 10.842, "b": 5.227, "c": 5.051}, "sites": [["Cu", "8b", 0.2375, 0.0981, 0], ["Si", "4a", 0, 0.33, 0.5555], ["O", "4a", 0, 0.4152, 0.8668], ["O", "8b", 0.126, 0.1753, 0.4935]], "relaxed_in": "r²SCAN", "starting_structure": "a calculated one from the Open Quantum Materials Database"}, "values": {"electron_mass_mₑ": 0.77, "electron_masses_by_direction_mₑ": {"along a": 0.54, "along b": 0.75, "along c": 1.4}, "electron_density_of_states_mass_mₑ": 0.81, "effective_density_of_conduction_states_at_300_K_per_cm3": 1.8e+19, "conduction_bottom_at": "Γ", "distance_to_the_next_conduction_band_eV": 1.73, "hole_mass_mₑ": 2.1, "hole_masses_by_direction_mₑ": {"along c": 1.0, "along b": 4.1, "along a": 4.1}, "hole_density_of_states_mass_mₑ": 2.9, "effective_density_of_valence_states_at_300_K_per_cm3": 1.2e+20, "valence_top_at": "zone-boundary point k = (1, 0, 0)", "distance_to_the_next_valence_band_eV": 0.0}, "ground_state": {"method": "r²SCAN", "program": "dft", "energy_above_hull_meV_per_atom": 149, "magnetic_order": "none"}, "notes_on_the_results": {"notes": ["The gap of these bands, 1.64 eV, is well under HSE06's with spin–orbit coupling, 2.96, so their edges may be other states than the real ones, or have other shapes.", "The remaining notes are on the crystal's structure and ground state.", "The crystal's relaxation moved far from the starting structure."], "on_the_method": {"known_error": "These bands' gap is far from HSE06's, which our tests don't cover, and a light band's mass can then be off by a factor of two or more."}}, "run_times": {"this_property": ["r²SCAN single point with band energies (12 atoms, 96 k-points, bands at 69 k-points): 26 s on 4 vCPUs (AMD EPYC).", "r²SCAN single point with band energies, 4 runs (12 atoms, 96 k-points): from 12 s (bands at 254 k-points) to 26 s (bands at 320 k-points) on 16 vCPUs, summing to 79 s.", "BoltzTraP2, band interpolation and Boltzmann transport (12 atoms, 4 bands, 570 irreducible k-points): 4 s on 4 vCPUs (AMD EPYC).", "Together these used 23 vCPU-minutes."]}}